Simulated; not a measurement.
{"formula": "TmRuF7", "space_group": "P2_1/m", "property": "band gap", "method": {"name": "HSE06, without phonons or spin–orbit coupling", "program": "our DFT code", "known_error": "In our one test on a magnet of a 4d or 5d metal HSE06's gap was about 2 eV wider than the measured one, and in 44 magnetic insulators of 3d metals it missed by 0.7 eV on average."}, "notes": ["Real 4f levels can lie within the gap, and absorb light below it.", "Excitations within a partly filled d shell can absorb light far below this gap.", "Coordinates of k are in the reciprocal axes of the conventional cell.", "The remaining notes are on the crystal's structure and ground state.", "Tm is calculated as trivalent, with its 4f electrons held in the core, so their moment and levels are left out. Its PAW file is pslibrary's, regenerated with an added f projector that was set by agreement with VASP.", "Tm's empty 4f level may really lie below the conduction band, and narrow the gap.", "r²SCAN can choose the wrong magnetic order, or give one to a crystal that really has none."], "caution": "The crystal's structure or ground state is in some doubt; see the notes after the results.", "structure": {"cell": {"a": 5.808, "b": 5.578, "c": 8.094, "beta": 104.14}, "sites": [["Tm", "2e", 0.1433, 0.25, 0.1942], ["Ru", "2e", 0.3224, 0.25, 0.7259], ["F", "2a", 0, 0, 0], ["F", "2e", 0.2812, 0.25, 0.4874], ["F", "2e", 0.3744, 0.25, 0.9624], ["F", "4f", 0.0819, 0.0003, 0.7005], ["F", "4f", 0.4335, 0.5061, 0.2565]], "relaxed_in": "r²SCAN", "starting_structure": "a guess, made by putting other elements into another crystal's structure, and relaxing or resizing it with learned potentials"}, "values": {"band_gap_eV": 2.57, "gap_type": "indirect", "valence_top_at": "zone-boundary point k = (0.5, 0.5, −0.5)", "conduction_bottom_at": "zone-boundary point k = (0.5, 0, −0.5)", "least_direct_gap_eV": 2.63, "least_direct_gap_at": "zone-boundary point k = (0.5, 0.5, −0.5)"}, "ground_state": {"method": "r²SCAN", "program": "our DFT code", "energy_above_hull_meV_per_atom": 0, "band_gap_eV": 0.71, "magnetic_order_without_4f_moments": "antiferromagnetic"}, "notes_on_the_results": {"notes": ["The remaining notes are on the crystal's structure and ground state.", "The ground state leaves out spin–orbit coupling, which is strong on Ru, and can change or remove the moments, and with them the order and any gap."]}, "run_times": {"this_property": ["Our DFT code, HSE06 single point with band energies (18 atoms, 30 k-points, bands at 8 k-points, spin-polarised): 6.2 min on 16 vCPUs (Intel Xeon)."]}}